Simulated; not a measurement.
{"formula": "Cs2Rb3IO6", "space_group": "C2/m", "property": "refractive index and optical absorption", "method": {"name": "r²SCAN by independent particles, moved to HSE06's gap, without excitons, local fields, phonons or spin–orbit coupling", "program": "dft", "known_error": "In our tests on 54 crystals with direct gaps over 1.2 eV, it missed the refractive index measured below the gap by 3% on average, while Abbe numbers were about a quarter too high, and absorption near the edge was often only half the measured."}, "notes": ["If p, d or f levels of I form a band edge, spin–orbit coupling mixes them, which can brighten a weak or forbidden transition, though not one that parity forbids, and can shrink the spread between polarisations.", "The onsets share the error of HSE06's gap. In our tests on 150 semiconductors to which it gave 1 to 4 eV, HSE06 missed the measured gap by 0.3 eV on average, and was up to about 1 eV too narrow in ionic ones.", "The remaining notes are on the crystal's structure and ground state.", "The gap in r²SCAN is typically 20 to 30% too narrow, by our tests."], "structure": {"cell": {"a": 6.804, "b": 11.67, "c": 6.737, "beta": 111.98}, "sites": [["Cs", "4g", 0, 0.3249, 0], ["Rb", "2a", 0, 0, 0], ["Rb", "4h", 0, 0.1655, 0.5], ["I", "2d", 0, 0.5, 0.5], ["O", "4i", 0.3362, 0, 0.6772], ["O", "8j", 0.1805, 0.3841, 0.6775]], "relaxed_in": "r²SCAN", "starting_structure": "a calculated one from the Open Quantum Materials Database"}, "values": {"refractive_index_at_long_wavelengths": 1.74, "electronic_permittivity": 3.03, "refractive_index_at_589_nm": 1.77, "refractive_index_at_589_nm_by_polarisation": {"nearly perpendicular to the bc plane": 1.75, "along b": 1.77, "at 6° from c": 1.78}, "birefringence_at_long_wavelengths": 0.027, "birefringence_at_589_nm": 0.031, "abbe_number": 36, "onset_of_direct_absorption_at_1_per_μm_eV": 4.23, "onset_above_band_gap_eV": 0.85, "onset_of_direct_absorption_at_10_per_μm_eV": 5.06, "direct_absorption_at_589_nm_per_μm": 0, "efficiency_of_an_ideal_solar_cell_0.5_μm_thick_by_direct_absorption_percent": 0.1}, "ground_state": {"method": "r²SCAN", "program": "dft", "energy_above_hull_meV_per_atom": 0, "magnetic_order": "none"}, "notes_on_the_results": {"notes": ["Every transition is moved up by 0.99 eV, which makes the least direct gap 3.39 eV, as in HSE06. That is also its band gap, to within 0.02 eV.", "The transition across r²SCAN's least direct gap, at Γ, is forbidden or nearly so: its Kane energy 2|p|²/m is under 0.01 eV. The first transition at that point whose mean Kane energy is 1 eV or more lies 0.83 eV higher.", "Direct absorption that is under 1 per μm, but can still matter in a thick piece, begins at the least direct gap of 3.39 eV.", "Some polarisation reaches 1 per μm at 4.21 eV, and at 4.35 eV all of them do, a spread of 0.13 eV. The first polarisation lies nearly perpendicular to the ab plane and the last along b, 90° apart.", "Up to 10 eV, the mean ε₂, smoothed by 0.1 eV, has peaks of 1.2 at 5.3 eV and 4.8 at 9.7 eV."]}, "run_times": {"this_property": ["HSE06 single point with band energies (12 atoms, 36 k-points, bands at 3 k-points): 8 s on 16 vCPUs (AMD EPYC).", "r²SCAN single point with independent-particle optics (12 atoms, 80 k-points, 97 bands, k·p interpolation between the k-points): 78 s on 4 vCPUs (Intel Xeon).", "r²SCAN single point with independent-particle optics (12 atoms, 80 k-points, 1 k-point for the optics, 20 empty bands): 35 s on 4 vCPUs (Intel Xeon).", "Together these used 9.7 vCPU-minutes."]}}